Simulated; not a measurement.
{"formula": "Cu3AsS4", "space_group": "Pmn2_1", "property": "point defect", "of": {"defect": "Mo on As's site"}, "method": {"name": "r²SCAN supercell at one k-point, searched from several starting structures in PBEsol, corrected for its size, and set against HSE06's band edges", "program": "VASP 6.6.1, with our DFT code for the band edges and the permittivity, and pydefect 0.10.1 for the correction", "known_error": "Twenty donors' levels were 0.15 eV from measured ones on average, but the seven deeper than 0.1 eV were 0.4 off and the worst 1.4; formation energies were 0.5 eV off for Schottky and Frenkel pairs, nearly all in halides, and a like calculation of neutral oxygen vacancies was 0.8 eV off."}, "notes": ["Charges from +1 to −1 were calculated, in a supercell of 64 atoms whose images lie 11.5 Å apart. There, at one mean-value k-point, away from Γ, VASP relaxed eight defect structures with PBEsol, and then, with r²SCAN, the best at each charge that the defect held. A relaxation stops, often at its first step in the second functional, once it is predicted to gain under 4 meV more in the first or 8 meV in the second, and that gain is counted. One that runs out of steps may have up to 50 meV left. The size correction (after Kumagai and Oba) uses a static permittivity of 13.2 to 14.4 by axis, from our DFT code's perturbation theory with r²SCAN. That functional gives this crystal a direct gap of only 0.16 eV, so the permittivity is a rough one, from a coarse k-mesh that avoids the points of high symmetry.", "Where Mo has a partly filled d or f shell, its levels are less sure, since r²SCAN misplaces such a shell.", "The remaining notes are on the crystal's structure and ground state.", "r²SCAN puts Cu's and Ag's filled d levels too high, so such a compound's gap is typically 0.6 to 1.1 eV too narrow, and can close."], "caution": "Some of these results are doubtful; see the notes after them.", "structure": {"cell": {"a": 7.373, "b": 6.407, "c": 6.127}, "sites": [["Cu", "2a", 0, 0.1595, 0], ["Cu", "4b", 0.2494, 0.3285, 0.5047], ["As", "2a", 0, 0.83, 0.498], ["S", "2a", 0, 0.1575, 0.3719], ["S", "2a", 0, 0.8268, 0.8646], ["S", "4b", 0.2489, 0.6626, 0.3747]], "relaxed_in": "r²SCAN", "starting_structure": "a measured one from the Crystallography Open Database"}, "values": {"host_band_gap_eV": 0.94, "stable_charges": [1, 0], "further_charges_may_be_stable": true, "transition_levels": [{"charges": "+1/0", "above_valence_band_eV": null, "below_conduction_band_eV": null}], "formation_energy_with_fermi_level_at_valence_band_top_eV": {"+1": 0.1, "0": null}, "formation_energy_with_fermi_level_in_mid_gap_eV": 0.56, "growth_for_these_energies": {"favours_the_defect": "most", "chemical_potentials_from_elements_at_0_K_eV": {"Mo": -2.93, "As": -0.7}, "in_equilibrium_with": ["the phases into which the crystal would decompose, in its place", "solid Cu₉As₄S₁₂ (structure by analogy)", "solid CuS from our own calculations", "solid MoS₂ from the Materials Project"]}}, "ground_state": {"method": "r²SCAN", "program": "our DFT code", "energy_above_hull_meV_per_atom": 24, "magnetic_order": "none"}, "notes_on_the_results": {"notes": ["Aligned by the mean electrostatic potential, HSE06's valence-band top lies 0.61 eV below r²SCAN's, and its conduction-band bottom 0.15 eV above r²SCAN's, whose gap is 0.18 eV with the supercell's settings. Unless it is said below, a deep level stays put while those edges move, so its depth changes by that edge's shift.", "The level (+1/0) isn't settled: at a charge of 0, not every starting structure settled in the search for a distortion that traps its electron. It isn't known whether the defect can turn negative.", "At a charge of +1, it has 4 S at 2.24 Å, where As had 4 S at 2.25 Å.", "These energies put the crystal 24 meV per atom above its competing phases of other formulas, which is within the functional's error, so it is taken as level with them, which narrows the chemical potentials' range or fixes them.", "These further numbers aren't settled. With a calculated band mass of 0.14 free-electron masses, a hydrogen-like model would bind the electron at a charge of 0 by roughly 0.01 eV.", "These numbers aren't settled, and are only for information. With the Fermi level at the valence-band top, the formation energy came out at 1.02 eV or less at a charge of 0. A bound isn't a run's energy, but that of the next charge with a weakly bound carrier added.", "With so narrow a gap in r²SCAN the bands are far from parabolic, so the band mass is rough, and so is a shallow level's depth. Only the nearest neighbours are listed, so longer bonds may be left out.", "Another form of this crystal is 2 meV per atom lower, so this one may be unstable to a distortion that this supercell can't hold."]}, "run_times": {"this_property": ["Our DFT code, r²SCAN single point (16 atoms, 36 k-points): 14 s on 4 vCPUs (AMD EPYC).", "Our DFT code, HSE06 single point with band energies, 2 runs (16 atoms, 54 k-points): 2.5 min (bands at 2 k-points) and 2.8 min (bands at 4 k-points) on 16 vCPUs (AMD EPYC).", "Our DFT code, HSE06 single point (16 atoms, 54 k-points): 87 s on 16 vCPUs (AMD EPYC).", "Our DFT code, r²SCAN single point with band energies (16 atoms, 64 k-points, bands at 4 k-points): 14 s on 4 vCPUs (AMD EPYC).", "Our DFT code, r²SCAN DFPT permittivity and Born charges with their ground state (16 atoms, 36 k-points): 4.2 min on 16 vCPUs (AMD EPYC).", "Our DFT code, r²SCAN DFPT Γ-point phonons with their ground state (16 atoms, 36 k-points): 45 min on 16 vCPUs (AMD EPYC).", "pydefect, finite-size charge corrections, 8 runs: 2 to 3 s each on 4 vCPUs, summing to 20 s.", "Its runs, timed or not, include those on the perfect crystal, and any on an element, but not those behind its hull of competing phases."]}}